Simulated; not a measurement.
{"formula": "Gd2O2Te", "space_group": "I4/mmm", "property": "magnetic ordering temperature, exchange couplings and magnons", "method": {"name": "r²SCAN fit to collinear orders' energies, with a classical Monte Carlo", "program": "The DFT code and UppASD 6.0.2", "known_error": "Our tests had too few crystals with such spins to give its error."}, "notes": ["The couplings are from the energies of collinear orders, with the relaxed crystal held. 20 runs were made, in cells of up to 20 atoms. The k-meshes have 24 to 100 points.", "The Curie–Weiss temperature is much rougher than an ordering temperature, and can have the wrong sign where couplings compete.", "A coupling's neighbours are the number of such pairs that an atom of its first site has, on average.", "With the same couplings, quantum spins S would have mean-field and Curie–Weiss temperatures (S + 1)/S times as large as these classical ones.", "The model leaves out the spins' dipolar energy, which matters where they order at a few kelvin.", "The values leave out spin–orbit coupling.", "The remaining notes are on the crystal's structure and ground state.", "The gap in r²SCAN is typically 20 to 30% too narrow, by our tests.", "r²SCAN can choose the wrong magnetic order, or give one to a crystal that really has none."], "caution": "Some of these results are doubtful; see the notes after them.", "structure": {"cell": {"a": 3.963, "c": 12.617}, "sites": [["Gd", "4e", 0, 0, 0.3388], ["O", "4d", 0, 0.5, 0.25], ["Te", "2a", 0, 0, 0]], "relaxed_in": "r²SCAN", "starting_structure": "a measured one from the Crystallography Open Database"}, "values": {"neel_temperature_K": 6.8, "mean_field_temperature_K": 15, "curie_weiss_temperature_K": -29, "model_keeps_the_order": true, "magnon_bandwidth_meV": 1.9, "fastest_magnon_speed_km_per_s": 0.77, "mean_spins_with_what_they_induce_μB": {"Gd": 7.0}, "chief_couplings": [{"pair": "Gd–Gd", "distance_Å": 3.59, "neighbours": 4, "spins": "half opposed", "J_meV": -1.33}, {"pair": "Gd–Gd", "distance_Å": 3.96, "neighbours": 4, "spins": "opposed", "J_meV": -0.6}, {"pair": "Gd–Gd", "distance_Å": 4.07, "neighbours": 1, "spins": "opposed", "J_meV": 0.11}, {"pair": "Gd–Gd", "distance_Å": 5.68, "neighbours": 4, "spins": "parallel", "J_meV": 0.22}, {"pair": "Gd–Gd", "distance_Å": 6.93, "neighbours": 4, "spins": "opposed", "J_meV": -0.15}]}, "ground_state": {"method": "r²SCAN", "program": "dft", "energy_above_hull_meV_per_atom": 0, "magnetic_order": "antiferromagnetic"}, "notes_on_the_results": {"notes": ["They are fitted to E = −Σ J e·e over pairs of unit vectors, so a positive J favours parallel spins. There are 8 couplings, out to 6.9 Å, which take in those of longer bonds. Of the couplings, 3 are too small to tell from none, and taken as none. The fit misses the energies by 0.06 meV per spin, where those energies span 6.0 meV per spin. So large a misfit could hide weak couplings that matter, so the results are rough.", "All of one atom's couplings add up to: Gd +3.79 meV. In such a sum each counts as positive where it favours this order. In the model, parallel spins lie 5.6 meV per spin above this order, with the structure held.", "In the model this order is stable against every small turn, so no spiral, canting or other order lies lower.", "In one direction its order has next to no stiffness, since its layers or chains are hardly coupled or since couplings cancel, and a lone layer or chain of such spins never quite orders. So the Monte Carlo's figure is only an estimate: the temperature at which the order spreads across the finite sample that was simulated, or across one of its layers. Whether and where the real crystal orders would depend on its anisotropy and on quantum fluctuations, which are left out. Couplings that oppose this order cancel 42% of those that favour it. The Monte Carlo's figure is sensitive to errors in that share.", "The magnons are from linear spin-wave theory without anisotropy. The long waves' speed in the slowest direction couldn't be settled.", "The remaining notes are on the crystal's structure and ground state.", "In rougher runs, whose k-points may differ, another magnetic order has nearly the lowest one's energy, and a gap in r²SCAN that is about 0.3 eV narrower."]}, "run_times": {"this_property": ["r²SCAN single point, 17 runs (spin-polarised): from 8 s (5 atoms, 100 k-points) to 24 s (20 atoms, 24 k-points) on 4 vCPUs (AMD EPYC), summing to 4.6 min.", "r²SCAN single point, 3 runs (20 atoms, 36 k-points, spin-polarised): 12 to 26 s each on 16 vCPUs, summing to 51 s.", "UppASD, classical Heisenberg Monte Carlo temperature scan with the model's ground state and spin waves (4 spins and 34 couplings per cell, supercells of some thousands of spins): 24 s on 16 vCPUs (AMD EPYC).", "Together these used 38 vCPU-minutes."]}}